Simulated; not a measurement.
{"formula": "Zr3GaC2", "space_group": "P6_3/mmc", "property": "plasma frequency and Fermi velocity", "method": {"name": "r²SCAN", "program": "The DFT code and BoltzTraP2 26.3.1", "known_error": "In our tests on 28 metals, its plasma frequencies missed the measured ones by 13% in the median and were mostly too high, most of all in the magnets Fe and FeSn, at 1.7 and 2.6 times the measured."}, "notes": ["BoltzTraP2 interpolated the bands from 588 irreducible k-points. The sums over the Fermi surface are at 300 K, without spin–orbit coupling. The plasma frequency is Drude's, unscreened. All electrons are taken to have one mean free path λ, which isn't calculated. Correlations that make electrons heavier are left out."], "structure": {"cell": {"a": 3.345, "c": 19.485}, "sites": [["Zr", "2a", 0, 0, 0], ["Zr", "4f", "1/3", "2/3", 0.1333], ["Ga", "2b", 0, 0, 0.25], ["C", "4f", "1/3", "2/3", 0.5726]], "relaxed_in": "r²SCAN", "starting_structure": "a calculated one, made by putting other elements into a structure from the Materials Project or the Crystallography Open Database and relaxing it with the learned potential PET-OMat"}, "values": {"plasma_frequency_eV": 3.63, "rms_fermi_velocity_1e5_m_per_s": 5.85, "resistivity_times_mean_free_path_1e-16_ohm_m2": 22.1, "lowest_plasma_frequency_eV": 1.63, "highest_plasma_frequency_eV": 4.3, "resistivity_times_mean_free_path_along_best_axis_1e-16_ohm_m2": 16.0, "resistivity_times_mean_free_path_along_worst_axis_1e-16_ohm_m2": 95.5}, "ground_state": {"method": "r²SCAN", "program": "dft", "energy_above_hull_meV_per_atom": 0, "magnetic_order": "none"}, "notes_on_the_results": {"notes": ["The plasma frequency is 4.30 eV in the ab plane and 1.63 along c, with a root mean square of 3.63.", "The resistivity times λ is 16.0 × 10⁻¹⁶ Ω m² in the ab plane and 95.5 along c, with a harmonic mean of 22.1."]}, "run_times": {"this_property": ["r²SCAN single point with band energies (12 atoms, 288 k-points, bands at 48 k-points): 9 s on 4 vCPUs (AMD EPYC).", "r²SCAN single point with band energies, 6 runs (12 atoms, 288 k-points): from 8 s (bands at 132 k-points) to 17 s (bands at 588 k-points) on 16 vCPUs (AMD EPYC), summing to 78 s.", "BoltzTraP2, band interpolation and Boltzmann transport, 4 runs (12 atoms, 5 bands): from 4 s (48 irreducible k-points) to 6 s (588 irreducible k-points) on 4 vCPUs (Intel Xeon), summing to 18 s.", "Together these used 23 vCPU-minutes."]}}